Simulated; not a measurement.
{"material": "amorphous SiO₂/largely crystalline HfO₂ with an oxide layer of 50% In and 50% Li, at 3.6×10¹⁴ cations/cm²", "family": "thinner and thicker dipole layers between amorphous silica and largely crystalline hafnia", "design": {"dopant": "Li", "codopant": "In", "share": 50, "cations": 4}, "added_cations_1e14_per_cm2": {"In": 1.81, "Li": 1.81}, "method": "Learned potentials made this structure. NEP89 quenched the two films, and PET-MAD relaxed them, and then, with every mass set to 25 u, melted the middle of the stack at 5000 K, held it at 3200 K for 4.5 ps, cooled it to 1400 K in 9 ps and then to 100 K, and relaxed it. r²SCAN at 500 eV (PAW, Γ point, dipole correction) then relaxed it for up to 12 steps, towards 0.12 eV/Å. Atoms tagged 0 stayed where the potentials put them, and those tagged 2 moved as one body. The undoped stacks' and crystalline oxides' values were calculated beforehand in the DFT code, with the same PAW files. A threshold shift is the vacuum step of a blank, which is the same stack with a layer of HfO₂, less this stack's. The blank's layer has as many cations as this one. What HSE06 adds to the blank is taken from a blank with eight. No cell was tested for whether bonds still join the silica to the hafnia.", "check_against_measurements": "At this dose the method failed its check. With La, Al and Y, mean shifts from the blank were 0.165 V off, where predicting no shift gives 0.166, though the three came out in the measured order. From the stack with no layer, which wasn't the check's zero, they were 0.05 V off. The measured values were interpolated or scaled from other doses, and the other elements and quantities are unchecked at this one. No measured shift was compared for In. No measured shift was compared for Li.", "limits": "There is no silicon channel, gate metal or fixed charge, and the layer was put at the interface by hand. The potentials have no explicit long-range electrostatics. PET-MAD's energies favour large dipoles more than r²SCAN's do, so it probably exaggerates differences between layers. The slab's free faces can set its gap. The melt's height is fixed by an assumed volume for each oxide, which the added thickness mostly repeats.", "note": "This is one small glass. Its step scatters from glass to glass by 0.6 to 1.2 V, depending on the layer, so only the mean of many is a prediction. A state's shares are as the DFT code divides it among the atoms, and another division would give other shares.", "zero_of_the_shifts": "The blank only adds HfO₂ to HfO₂, which should shift nothing, yet its vacuum step lies 0.21 ± 0.05 V from that of the stack with no layer, for an unknown cause. So the zero of these shifts is unsure by about that much, and those from the blank were mostly more negative than the measured ones.", "threshold_shift_of_all_cells_V": {"mean": -0.477, "standard_error": 0.083, "cells": 128, "mean_from_the_stack_with_no_layer": -0.264}, "r2SCAN": {"vacuum_step_hafnia_less_silica_eV": -1.43, "slab_gap_eV": 3.952, "highest_filled_state_shares": {"Si": 0.01, "O": 0.95, "Hf": 0.04, "In": 0.0, "Li": 0.0}, "lowest_empty_state_shares": {"Si": 0.04, "O": 0.52, "Hf": 0.18, "In": 0.25, "Li": 0.01}, "threshold_shift_V": -0.734, "largest_force_left_eV_per_angstrom": 0.08, "dopants": {"In": {"effective_coordination_number": 4.58, "oxygen_bond_angstrom": 2.143, "share_of_its_oxygens_on_Si": 0.5, "share_of_its_oxygens_on_Hf": 0.8}, "Li": {"effective_coordination_number": 3.74, "oxygen_bond_angstrom": 1.984, "share_of_its_oxygens_on_Si": 0.62, "share_of_its_oxygens_on_Hf": 0.88}}, "Si_O_Si_bridges": 38, "oxygens_on_one_Si": 20, "O_O_bonds": 0}, "structure_from_the_learned_potentials": {"cell_angstrom": [10.5, 10.5, 27.0], "elements": "Si Si O O Si O Si O O O O O Si O O O Si O O O O Si O O Si O O O O O Si O O O O O O Si O O Si O O O Si O O O O O O Si O Si O O O Si O Si Si O Si Si Si Si Si O Si O Si O O O O Hf O Hf O O Hf O O Hf Hf Hf O Hf Hf O Hf O O O O O O O O Hf Hf O O O Hf Hf O Hf O O O O O Hf O O Hf Hf O O O Hf O O O O O Hf O O O Hf Hf O O O O Hf Hf Hf O O O O O In O O In Li Li O", "tags": "11101100101010010100111100111001100011101110011100100000011110100000011022212222111112112111122221212221221222112112221111211121112221221121212111111111", "positions_angstrom": [[6.266, 8.135, 15.443], [9.347, 6.864, 11.394], [9.583, 7.404, 9.891], [8.092, 8.083, 7.599], [0.213, 2.664, 8.995], [9.901, 8.638, 16.333], [3.524, 4.917, 7.624], [3.116, 3.634, 6.68], [1.236, 9.36, 9.171], [4.098, 6.416, 5.132], [3.918, 3.248, 11.321], [0.769, 2.7, 5.703], [10.471, 10.149, 9.908], [2.774, 8.664, 6.102], [2.64, 6.227, 7.265], [7.559, 1.427, 9.601], [5.498, 5.743, 5.765], [0.524, 3.547, 10.358], [1.29, 6.825, 5.177], [4.812, 10.078, 5.696], [3.853, 8.365, 9.959], [4.714, 3.541, 9.957], [0.277, 6.34, 11.898], [6.282, 9.626, 10.144], [6.309, 0.128, 5.891], [5.06, 5.32, 7.271], [5.199, 8.378, 12.22], [0.718, 7.314, 14.584], [3.602, 4.475, 9.162], [6.863, 2.955, 7.334], [2.055, 2.389, 6.659], [5.172, 2.228, 9.089], [0.353, 10.017, 11.507], [10.346, 6.828, 7.518], [1.585, 2.335, 8.218], [8.13, 5.674, 8.612], [8.923, 9.707, 9.758], [1.822, 0.122, 11.967], [1.734, 1.588, 12.535], [6.619, 6.899, 5.708], [7.635, 10.498, 10.375], [10.336, 1.196, 9.541], [6.224, 7.012, 10.127], [3.594, 10.123, 8.132], [2.75, 7.057, 5.871], [8.251, 5.626, 11.22], [6.132, 4.394, 10.134], [2.829, 0.168, 10.674], [6.418, 1.572, 5.131], [9.166, 7.465, 5.277], [4.607, 1.108, 13.786], [3.431, 10.082, 6.525], [10.021, 4.987, 5.766], [7.791, 7.989, 5.991], [2.642, 0.963, 6.161], [6.151, 4.342, 5.157], [6.517, 0.387, 7.476], [0.001, 7.113, 16.064], [10.136, 10.365, 14.368], [2.871, 9.592, 9.458], [4.372, 2.522, 14.474], [9.66, 3.036, 7.686], [7.121, 5.65, 9.97], [9.029, 7.041, 8.438], [10.364, 6.546, 5.907], [6.956, 3.012, 5.701], [6.589, 1.735, 8.361], [8.534, 3.008, 5.304], [9.867, 3.431, 6.112], [2.363, 9.393, 12.91], [5.388, 8.34, 10.631], [7.341, 9.453, 5.438], [5.931, 7.339, 21.863], [8.324, 9.088, 19.855], [3.124, 0.338, 21.81], [4.29, 5.67, 14.1], [5.602, 2.089, 20.052], [9.74, 0.335, 20.341], [5.931, 0.339, 21.863], [3.074, 9.09, 19.853], [8.424, 9.132, 17.761], [2.085, 9.341, 16.61], [9.922, 1.96, 16.099], [3.122, 2.199, 17.638], [2.021, 3.526, 12.101], [7.075, 9.088, 21.44], [3.372, 7.464, 14.189], [8.59, 2.0, 17.599], [4.489, 7.339, 20.336], [0.507, 3.88, 13.412], [3.744, 9.15, 17.541], [9.938, 0.21, 18.085], [4.015, 7.276, 18.173], [5.602, 5.588, 20.051], [3.073, 2.09, 19.854], [0.682, 0.335, 21.866], [3.073, 5.592, 19.854], [8.828, 7.988, 12.404], [8.372, 3.839, 21.815], [5.641, 4.164, 16.566], [1.827, 5.586, 21.441], [5.931, 3.84, 21.864], [0.352, 9.087, 20.053], [5.45, 3.837, 14.413], [7.076, 5.588, 21.441], [1.826, 2.086, 21.441], [7.086, 8.047, 16.808], [7.076, 2.087, 21.441], [0.681, 3.836, 21.869], [3.122, 3.838, 21.809], [2.812, 5.575, 12.602], [9.295, 7.256, 18.327], [8.323, 2.09, 19.856], [1.763, 7.285, 12.944], [9.442, 5.917, 16.012], [3.123, 7.339, 21.812], [9.739, 7.336, 20.341], [4.49, 3.839, 20.337], [4.152, 0.465, 18.208], [1.848, 3.834, 17.193], [1.948, 1.416, 16.209], [8.44, 5.496, 17.722], [0.351, 5.586, 20.054], [9.456, 3.837, 18.279], [7.891, 0.298, 11.943], [4.852, 8.989, 15.784], [0.351, 2.087, 20.056], [8.61, 9.663, 13.359], [4.297, 3.9, 18.19], [4.459, 2.377, 16.131], [0.683, 7.336, 21.866], [1.828, 9.085, 21.44], [9.739, 3.836, 20.342], [7.015, 9.184, 14.429], [8.372, 7.339, 21.815], [8.372, 0.337, 21.813], [7.346, 3.251, 16.75], [2.79, 5.576, 17.728], [4.491, 0.34, 20.338], [0.41, 0.073, 16.19], [5.601, 9.089, 20.05], [7.463, 0.346, 17.461], [8.323, 5.59, 19.856], [3.018, 3.374, 14.082], [3.857, 5.401, 16.011], [0.962, 3.196, 15.283], [6.521, 5.619, 17.476], [1.328, 6.706, 16.972], [4.4, 9.561, 13.69], [9.794, 4.271, 11.883], [2.296, 7.764, 15.616], [5.918, 6.734, 14.697]]}, "structure_after_r2SCAN": {"cell_angstrom": [10.5, 10.5, 27.0], "elements": "Si Si O O Si O Si O O O O O Si O O O Si O O O O Si O O Si O O O O O Si O O O O O O Si O O Si O O O Si O O O O O O Si O Si O O O Si O Si Si O Si Si Si Si Si O Si O Si O O O O Hf O Hf O O Hf O O Hf Hf Hf O Hf Hf O Hf O O O O O O O O Hf Hf O O O Hf Hf O Hf O O O O O Hf O O Hf Hf O O O Hf O O O O O Hf O O O Hf Hf O O O O Hf Hf Hf O O O O O In O O In Li Li O", "tags": "11101100101010010100111100111001100011101110011100100000011110100000011022212222111112112111122221212221221222112112221111211121112221221121212111111111", "positions_angstrom": [[6.316, 7.795, 15.253], [9.365, 6.67, 11.343], [9.594, 7.351, 9.9], [8.092, 8.083, 7.599], [0.188, 2.581, 8.965], [9.939, 8.23, 16.157], [3.524, 4.917, 7.624], [3.116, 3.634, 6.68], [1.215, 9.263, 9.062], [4.098, 6.416, 5.132], [3.907, 3.094, 11.266], [0.769, 2.7, 5.703], [10.439, 10.039, 9.8], [2.774, 8.664, 6.102], [2.64, 6.227, 7.265], [7.537, 1.392, 9.61], [5.498, 5.743, 5.765], [0.482, 3.394, 10.367], [1.29, 6.825, 5.177], [4.812, 10.078, 5.696], [3.837, 8.248, 9.833], [4.686, 3.473, 9.919], [0.274, 6.043, 11.776], [6.244, 9.556, 10.049], [6.309, 0.128, 5.891], [5.06, 5.32, 7.271], [5.199, 8.209, 12.09], [0.768, 6.926, 14.448], [3.591, 4.455, 9.16], [6.863, 2.955, 7.334], [2.055, 2.389, 6.659], [5.142, 2.186, 9.026], [0.293, 9.855, 11.397], [10.346, 6.828, 7.518], [1.585, 2.335, 8.218], [8.13, 5.674, 8.612], [8.879, 9.638, 9.624], [1.761, -0.1, 11.924], [1.671, 1.361, 12.506], [6.619, 6.899, 5.708], [7.606, 10.41, 10.297], [10.334, 1.084, 9.429], [6.208, 6.936, 10.01], [3.594, 10.123, 8.132], [2.75, 7.057, 5.871], [8.207, 5.505, 11.174], [6.106, 4.323, 10.101], [2.784, -0.002, 10.651], [6.418, 1.572, 5.131], [9.166, 7.465, 5.277], [4.584, 0.808, 13.537], [3.431, 10.082, 6.525], [10.021, 4.987, 5.766], [7.791, 7.989, 5.991], [2.642, 0.963, 6.161], [6.151, 4.342, 5.157], [6.517, 0.387, 7.476], [0.033, 6.698, 15.907], [10.247, 10.019, 14.22], [2.842, 9.484, 9.393], [4.384, 2.211, 14.256], [9.66, 3.036, 7.686], [7.096, 5.578, 9.918], [9.029, 7.041, 8.438], [10.364, 6.546, 5.907], [6.956, 3.012, 5.701], [6.589, 1.735, 8.361], [8.534, 3.008, 5.304], [9.867, 3.431, 6.112], [2.297, 9.126, 12.814], [5.367, 8.25, 10.507], [7.341, 9.453, 5.438], [5.977, 6.892, 21.665], [8.369, 8.641, 19.658], [3.17, -0.109, 21.612], [4.319, 5.354, 13.916], [5.648, 1.642, 19.854], [9.786, -0.112, 20.143], [5.976, -0.108, 21.665], [3.12, 8.643, 19.656], [8.458, 8.7, 17.571], [2.145, 8.918, 16.449], [9.97, 1.54, 15.942], [3.208, 1.77, 17.43], [1.968, 3.302, 11.999], [7.121, 8.641, 21.242], [3.404, 7.165, 14.015], [8.614, 1.572, 17.413], [4.535, 6.892, 20.138], [0.504, 3.652, 13.354], [3.798, 8.719, 17.377], [9.978, -0.22, 17.915], [4.066, 6.844, 17.99], [5.648, 5.141, 19.853], [3.119, 1.643, 19.656], [0.728, -0.112, 21.668], [3.119, 5.145, 19.656], [8.921, 7.764, 12.41], [8.418, 3.393, 21.617], [5.688, 3.768, 16.357], [1.873, 5.139, 21.243], [5.977, 3.393, 21.667], [0.398, 8.64, 19.855], [5.479, 3.504, 14.204], [7.122, 5.141, 21.243], [1.872, 1.639, 21.243], [7.101, 7.634, 16.636], [7.122, 1.641, 21.244], [0.727, 3.39, 21.671], [3.168, 3.391, 21.611], [2.793, 5.298, 12.469], [9.356, 6.811, 18.123], [8.369, 1.643, 19.659], [1.763, 7.003, 12.8], [9.477, 5.499, 15.817], [3.169, 6.892, 21.614], [9.785, 6.889, 20.143], [4.536, 3.393, 20.139], [4.207, 0.036, 18.018], [1.92, 3.408, 17.029], [2.006, 1.0, 16.033], [8.49, 5.055, 17.526], [0.397, 5.14, 19.856], [9.501, 3.394, 18.083], [7.898, 0.117, 11.87], [4.9, 8.636, 15.618], [0.396, 1.64, 19.858], [8.646, 9.463, 13.256], [4.37, 3.471, 17.99], [4.501, 1.99, 15.902], [0.729, 6.889, 21.668], [1.874, 8.638, 21.242], [9.785, 3.389, 20.144], [7.098, 8.886, 14.328], [8.418, 6.892, 21.618], [8.418, -0.11, 21.616], [7.369, 2.806, 16.542], [2.84, 5.153, 17.541], [4.536, -0.107, 20.14], [0.477, -0.343, 16.046], [5.647, 8.642, 19.852], [7.503, -0.089, 17.294], [8.369, 5.144, 19.658], [3.024, 3.084, 13.959], [3.915, 5.051, 15.832], [0.994, 2.797, 15.143], [6.58, 5.206, 17.259], [1.361, 6.274, 16.811], [4.344, 9.267, 13.59], [9.747, 4.082, 11.923], [2.34, 7.339, 15.471], [5.954, 6.42, 14.468]]}, "run_times": ["melt and quench of 2 cells with the learned potential PET-MAD, 64 runs (152 atoms): 3,425 to 6,943 s each on 4 vCPUs (AMD EPYC, Intel Xeon).", "r²SCAN relaxation, 128 runs (152 atoms): 103 to 882 s each on 16 vCPUs (AMD EPYC, Intel Xeon).", "HSE06 single point, 4 runs (152 atoms): 341 to 690 s each on 16 vCPUs (AMD EPYC, Intel Xeon)."]}